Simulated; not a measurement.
{"formula": "BaMgCo2F8", "space_group": "P-1", "property": "orbital make-up of the electronic states", "method": {"name": "r²SCAN+U (U = 2.3 eV on Co), with Löwdin's projections of the states", "program": "our DFT code", "known_error": "In our tests on eleven compounds of Cr to Ni, VASP's U, which acts on other orbitals than our DFT code's, gave the d states 1 to 9 points more of the valence edge, in one made the lowest empty state another band's, and moved the d states' centre up by up to 0.4 eV and the anion's p down by up to 0.6 in the five where those were compared, while another choice of orbitals often changes a share by 10 to 60% of itself."}, "notes": ["Our DFT code projects the states on free atoms' orbitals, made orthogonal by Löwdin's method, and our own script averages over energy, so counts and shares are approximate.", "A shell's centre is the mean energy of the middle 80% of its filled states, over all its element's atoms, and its marks are the means around their 10% and 90% points. Its count includes its share of the bonds, so a formally empty shell has one too.", "What a shell has below the lowest energy that is counted, as in the 2s bands of N, O and F, is left out, so its count can be short.", "Energies are from the valence-band top, and states are counted down to −12 eV, or −17 for Ba 5p. A shell may have gaps between its marks, so its centre is a mean and needn't be a level. Weight in a distant band can pull a mark far out, and the centre too.", "The U lowers the filled states of the shell that it acts on and raises the empty ones, so these figures depend on its size.", "The shares of the highest filled and the lowest empty state are means over any states that are degenerate with them. Those within 0.3 eV can differ, since a flatter band nearby can outweigh that state.", "The rest of the states lies in shells that aren't named, such as most elements' outer s, or in no orbital, as between the atoms. Most metals' empty p shells aren't projected on, so their neighbours' counts and shares take in part of that weight.", "The empty d shell of Ba is projected on for the shares, and not for the counts.", "The d shell of Ba is wide enough to take in part of the neighbours' states, so its weight in the filled states can be too high.", "These states are calculated without spin–orbit coupling, which would split Ba 5p.", "The remaining notes are on the crystal's structure and ground state.", "In our tests on five chlorides and bromides, the gap in r²SCAN with a U was up to 1.5 eV too narrow. We have tested no fluoride, whose gap may be several eV too narrow.", "r²SCAN+U can choose the wrong magnetic order, or give one to a crystal that really has none."], "caution": "The crystal's structure or ground state is in some doubt; see the notes after the results.", "structure": {"cell": {"a": 4.489, "b": 4.93, "c": 7.709, "alpha": 94.31, "beta": 92.99, "gamma": 92.76}, "sites": [["Ba", "1a", 0, 0, 0], ["Mg", "1b", 0, 0, 0.5], ["Co", "2i", 0.4831, 0.5291, 0.6932], ["F", "2i", 0.1448, 0.2294, 0.3194], ["F", "2i", 0.1842, 0.2306, 0.7111], ["F", "2i", 0.3318, 0.7314, 0.4873], ["F", "2i", 0.4512, 0.727, 0.9184]], "relaxed_in": "r²SCAN+U (U = 2.3 eV on Co)", "starting_structure": "a calculated one from the Alexandria database"}, "values": {"filled_shells": {"Ba 5p": {"electrons_per_atom": 5.9, "centre_eV": -10.41, "lower_mark_eV": -10.6, "upper_mark_eV": -9.0}, "Co 3d": {"electrons_per_atom": 7.1, "centre_eV": -2.23, "lower_mark_eV": -5.2, "upper_mark_eV": -0.1}, "F 2p": {"electrons_per_atom": 5.8, "centre_eV": -3.52, "lower_mark_eV": -5.2, "upper_mark_eV": -2.0}}, "shares_within_0.3_eV_of_the_valence_band_top_percent": {"Co 3d": 85, "F 2p": 15, "the rest": 1}, "shares_within_0.3_eV_of_the_conduction_band_bottom_percent": {"Co 3d": 90, "F 2p": 3, "Ba 5d": 1, "the rest": 6}, "shares_of_the_highest_filled_state_percent": {"Co 3d": 84, "F 2p": 16, "the rest": 1}, "shares_of_the_lowest_empty_state_percent": {"Co 3d": 63, "Ba 5d": 4, "F 2p": 2, "the rest": 31}}, "ground_state": {"method": "r²SCAN+U", "program": "our DFT code", "energy_above_hull_meV_per_atom": 106, "magnetic_order": "antiferromagnetic"}, "notes_on_the_results": {"notes": ["The highest energy at which Ba 5p holds most of the states is −10.25 eV, and the next band begins 4.20 eV above that.", "The remaining notes are on the crystal's structure and ground state.", "The electrons with a U may settle in several states, and this is the lowest that a search found in this cell."]}, "run_times": {"this_property": ["Our DFT code, r²SCAN+U single point with density of states, 2 runs (24 atoms, 80 k-points, 616-point k-mesh for the density of states, spin-polarised): 2.8 to 4.0 min each on 16 vCPUs (AMD EPYC).", "Of these, the runs added for the analysis of the shells (methods run: r²SCAN+U) used 64 vCPU-minutes.", "Of these, the runs added for the analysis of the band edges (methods run: r²SCAN+U) used 45 vCPU-minutes.", "A calculation may also rest on runs that weren't added for it."]}}